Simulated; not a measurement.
{"formula": "V2O5", "space_group": "Pnma", "property": "pair of antisites", "of": {"defect": "O and V on each other's sites", "ends_as": "another defect, in which an exchanged atom lies far from the site that it was given", "charge": 0}, "method": {"name": "r²SCAN+rVV10 supercell, relaxed in a fixed cell", "program": "dft", "known_error": "It wasn't checked against measurement; in our tests larger cells changed it by up to 0.52 eV, and may change it by more where the two atoms aren't neighbours or leave their sites."}, "notes": ["Those differ slightly, which adds to the error of any difference between the runs, and can by itself fail a check.", "Two nearby atoms of unlike elements, from among O and V, were exchanged in a supercell of 84 atoms that repeats every 10.5 Å, and all atoms were relaxed in the fixed cell.", "Only the neutral defect was calculated, though in a crystal with a gap a charged one may cost less.", "An element's sites are numbered in the order in which the structure lists them.", "The remaining notes are on the crystal's structure and ground state.", "In our tests on thirteen oxides of pentavalent V, the gap in r²SCAN was from 13% narrower than the measured one to 30% wider, and more often wider."], "caution": "Some of these results are doubtful; see the notes after them.", "values": {"energy_to_exchange_two_nearby_atoms_eV": 5.16}, "structure": {"cell": {"a": 9.897, "b": 3.555, "c": 9.849}, "sites": [["V", "4c", 0.0703, 0.25, 0.1064], ["V", "4c", 0.374, 0.25, 0.0168], ["O", "4c", 0.0711, 0.25, 0.5372], ["O", "4c", 0.2441, 0.25, 0.1437], ["O", "4c", 0.2882, 0.25, 0.8826], ["O", "4c", 0.4359, 0.25, 0.544], ["O", "4c", 0.4955, 0.25, 0.2523]], "relaxed_in": "r²SCAN+rVV10", "starting_structure": "a calculated one from the Materials Project"}, "ground_state": {"method": "r²SCAN+rVV10", "program": "dft", "energy_above_hull_meV_per_atom": 26, "magnetic_order": "none"}, "notes_on_the_results": {"notes": ["The cheapest pair that stays exchanged is O3–V1 (3.54 Å), whose exchange takes 5.16 eV.", "The exchanged V ends 2.0 Å and the exchanged O ends 1.2 Å from the site that it was given, so the energy is that of what the swap turns into, and not of a plain pair of antisites. The distances that shorten by 0.4 Å or more, to under 3.6 Å, are 1 O–V from 3.08 to 1.64 Å, 1 O–V from 3.56 to 1.64 Å, 2 O–V from 2.61 to 1.81 Å, 1 O–V from 2.97 to 1.82 Å, 1 O–V from 3.56 to 1.84 Å, 1 O–O from 1.76 to 1.23 Å and 25 more, which may include new bonds. In all, 3 O and 3 V move by 0.6 to 3.5 Å.", "The exchanged atoms' moments: O +0.5 μB, against +0.0 on its own site. Each is counted in a sphere whose size follows the atom's shortest bond, so part of a change can come from that. It has a net moment of 4.00 μB. The crystal's gap in r²SCAN+rVV10 is 2.33 eV, and the swap leaves 1.0 electrons in it, about 0.6 eV above the valence band, and 4.0 electrons in it, about 1.8 eV above the valence band (from 1.6 to 2.0 eV in this cell). Further filled levels lie up to about 0.2 eV above the valence band.", "A learned potential (PET-OMat) finds the crystal itself ready to distort, which may be its own error, so DFT started from the undistorted crystal. Other minima weren't looked for, and one may be lower. Also relaxed: O5–V1 (3.97 Å), 0.43 eV higher; O3–V1 (3.08 Å), 1.04 eV higher; O1–V1 (4.03 Å), 1.14 eV higher; O2–V1 (1.76 Å), 1.32 eV higher; O3–V2 (4.33 Å), 1.63 eV higher; O1–V1 (4.18 Å), 2.27 eV higher; O4–V1 (4.07 Å), 2.40 eV higher; O2–V2 (4.47 Å), 2.93 eV higher; O4–V2 (4.70 Å), 6.07 eV higher. O3–V2 (1.57 Å), O2–V2 (1.79 Å), O1–V2 (1.87 Å), O5–V1 (1.58 Å), O4–V1 (1.99 Å), O1–V2 (2.02 Å), O5–V2 (2.61 Å), O4–V2 (3.56 Å), O4–V1 (1.88 Å), O1–V1 (4.24 Å), O3–V2 (3.91 Å), O5–V2 (3.44 Å), O5–V1 (3.89 Å), O4–V2 (4.38 Å), O2–V2 (4.25 Å), O1–V2 (4.09 Å), O5–V1 (4.45 Å), O3–V2 (3.89 Å) and O2–V2 (3.98 Å) don't count, since on relaxing one of the two atoms goes back to its own site, or to another site of its element, or a like atom takes the site that it left. But the exchange of O3–V2 (1.57 Å) then leaves another defect, with an atom of V 1.9 Å from the nearest V site. That takes only about 3.1 eV, on the relaxation's k-points and with no further check, so the crystal may disorder more easily than its swap suggests. The relaxation kept any symmetry that the pair has, which may be all that stops its atoms from going back.", "The remaining notes are on the crystal's structure and ground state.", "The crystal lies 26 meV per atom above another structure of this formula, one from our own calculations in space group P4/n.", "Another structure of this formula, a measured one (COD 2020756) in space group Pmmn, lies 13 meV per atom below the crystal."]}, "run_times": {"this_property": ["The learned potential PET-OMat, relaxations of a supercell with an antisite pair, 2 runs (84 atoms): 2.2 min (15 defect positions) and 3.1 min (14 defect positions) on 16 vCPUs (AMD EPYC).", "r²SCAN+rVV10 relaxation in a fixed cell, 15 runs (84 atoms, 8 k-points): from 1.9 min (14 steps) to 5.5 min (37 steps) on 16 vCPUs (AMD EPYC), summing to 57 min.", "r²SCAN+rVV10 single point, 54 runs (84 atoms, spin-polarised): from 36 s to 3.0 min (both of those: 8 k-points) on 16 vCPUs (AMD EPYC), summing to 62 min.", "r²SCAN+rVV10 relaxation in a fixed cell, 43 runs (84 atoms, 8 k-points): from 39 s (spin-polarised, 2 steps) to 8.5 min (spin-polarised, 37 steps) on 16 vCPUs (AMD EPYC), summing to 2.5 h.", "r²SCAN+rVV10 single point (28 atoms, 24 k-points): 15 s on 4 vCPUs (AMD EPYC).", "r²SCAN+rVV10 single point (28 atoms, 81 k-points): 12 s on 16 vCPUs (AMD EPYC).", "r²SCAN+rVV10 single point, 9 runs (84 atoms, 8 k-points, spin-polarised): 3.4 to 4.6 min each on 16 vCPUs (AMD EPYC), summing to 37 min.", "r²SCAN+rVV10 relaxation in a fixed cell (84 atoms, 8 k-points, spin-polarised, 24 steps): 47 min on 16 vCPUs (AMD EPYC).", "Together these used 96 vCPU-hours.", "Its runs, timed or not, include those on the perfect crystal."]}}